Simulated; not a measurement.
{"formula": "Rb3Pa2H2O5", "space_group": "I4/mmm", "property": "magnetic ordering temperature, exchange couplings and magnons", "method": {"name": "r²SCAN linear response, with a classical Monte Carlo", "program": "The DFT code and UppASD 6.0.2", "known_error": "Our tests had too few crystals with such spins to give its error, but a weak ferromagnet's temperature can be over ten times too high."}, "notes": ["These values belong to the calculated collinear order, which may well not be the real one, and another order would have others.", "The spins are turned slightly, with all the electrons free to relax, and the energy is mapped on E = −Σ J e·e over pairs of unit vectors, so a positive J favours parallel spins.", "The response is on a k-mesh of 512 points, with 132 empty bands and a smearing of 0.1 eV.", "The Curie–Weiss temperature is much rougher than an ordering temperature, and can have the wrong sign where couplings compete.", "The remaining notes are on the crystal's structure and ground state.", "Few compounds of Pa have been made, so a missing competing phase is likelier than usual.", "A partly filled 5f shell has several states in r²SCAN, and a calculation can end in one that is up to 0.1 eV per atom above the lowest, with another gap and another ranking of the magnetic orders.", "r²SCAN can give a metal moments that are too large, or that the real one lacks, and can choose the wrong order."], "caution": "Some of these results are doubtful; see the notes after them.", "values": {"curie_temperature_K": null}, "structure": {"cell": {"a": 4.392, "c": 23.981}, "sites": [["Rb", "2a", 0, 0, 0], ["Rb", "4e", 0, 0, 0.1856], ["Pa", "4e", 0, 0, 0.4084], ["O", "2b", 0, 0, 0.5], ["O", "8g", 0, 0.5, 0.0983], ["H", "4e", 0, 0, 0.31]], "relaxed_in": "r²SCAN", "starting_structure": "a calculated one from the Alexandria database"}, "ground_state": {"method": "r²SCAN", "program": "dft", "energy_above_hull_meV_per_atom": 40, "magnetic_order": "ferromagnetic", "kind_of_order_is_decided_in_this_method": false}, "notes_on_the_results": {"notes": ["Because of the f moments of Pa, none of the figures below is given as a value.", "An oxide or a halide without a gap is often a false metal, whose couplings can be far from the real crystal's.", "In this calculation it is a metal. Its spins are Pa 0.50 μB, with what they induce around them. Spin–orbit coupling is left out, and the functional describes the f moments of Pa badly, so what follows may be far from the truth.", "The chief couplings in meV, each with the first atom's number of such neighbours: Pa–Pa −0.12 (4 at 4.39 Å), 0.00 (1 at 4.39 Å), +0.01 (8 at 6.21 Å), +0.11 (4 at 7.61 Å).", "All of one atom's couplings add up to: Pa +0.05 meV. The model fades them out between 7 and 14 Å, and each sum is of the faded ones, though the chief couplings are given whole.", "Cooled in UppASD, the model ends in a spiral or canted state, 0.41 meV per spin below this order. That gain is 93.8% of the cooled state's energy. In that state the Pa–Pa pairs at 4.39 Å that are parallel in this order have a mean cosine of −0.60, and the Pa–Pa pairs at 6.21 Å that are parallel in this order have a mean cosine of 0.00.", "In a classical Monte Carlo (UppASD) the cooled state orders at 2.3 K, against 3.4 K in mean field. That state isn't the collinear order that was calculated. Couplings from small turns may not hold so far from the calculated order, so they suggest only that turning some spins would lower it. In one direction its order has next to no stiffness, since its layers or chains are hardly coupled or since couplings cancel, and a lone layer or chain of such spins never quite orders. So the Monte Carlo's figure is only an estimate: the temperature at which the order spreads across the finite sample that was simulated, or across one of its layers. Whether and where the real crystal orders would depend on its anisotropy and on quantum fluctuations, which are left out. The Curie–Weiss temperature is +0.21 K.", "The remaining notes are on the crystal's structure and ground state.", "The ground state's moments on protactinium are the spins alone, without the orbital moments that spin–orbit coupling brings. The real moments on protactinium, and their order, may be quite different, or they may vanish.", "The magnetic order is undecided, since the lowest states are too close to rank with confidence.", "r²SCAN puts the filled 5f levels of protactinium too high and the empty ones too low, which can close a gap, and then makes its magnetic order unreliable. Such salts are usually insulators, so the real crystal may well have a gap."]}, "run_times": {"this_property": ["r²SCAN single point (12 atoms, 72 k-points, spin-polarised, light settings): 30 s on 4 vCPUs (Intel Xeon).", "r²SCAN single point with exchange couplings (12 atoms, 512 k-points, spin-polarised): 6.5 min on 16 vCPUs (AMD EPYC).", "UppASD, classical Heisenberg Monte Carlo temperature scan with the model's ground state (2 spins and 113 couplings per cell, supercells of some thousands of spins): 81 s on 16 vCPUs (AMD EPYC).", "Together these used 2.1 vCPU-hours."]}}